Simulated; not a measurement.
{"formula": "TeCl4", "space_group": "C2/c", "property": "relaxed structure and ground state", "method": {"name": "PBE0", "program": "dft", "in_general": "The crystal is relaxed with density functional theory in a plane-wave PAW code, using PBE0, a hybrid functional with a quarter of exact exchange, with spin. DFT starts from a learned potential's guess (PET-MAD or PET-OMat) where that lies near the starting structure, and from the starting structure too where the guess goes far. A few collinear magnetic orders are tried wherever a moment survives, and the relaxation keeps the starting symmetry unless such an order lowers it. All this is at 0 K, for perfectly ordered crystals, without zero-point energy, spin–orbit coupling, a Hubbard U or long-range dispersion forces. Here r²SCAN relaxes each crystal first and searches its magnetic orders. PBE0 then relaxes it again on a coarser k-mesh, and its energy is corrected to the usual mesh by the change that r²SCAN shows between the two. In HSE06, where we tested it, that leaves an error of about 2 meV per atom in an insulator, and up to 20 in a metal. Where both functionals give a crystal no moments and a gap of over 0.15 eV, and r²SCAN shows that the coarser mesh displaces its structure, that is corrected in the same way.", "caveats": ["Here k is in the reciprocal axes of the conventional cell. PBE0 is meant for wide gaps. In our tests, those that it put under 5 eV were 0.5 eV too wide on average, though ZnO's and AgCl's were a little too narrow."]}, "caution": "Some of these results are doubtful; see the notes after them.", "values": {"volume_Å3_per_atom": 39.42, "density_g_per_cm3": 2.27, "formation_energy_eV_per_atom": -0.631, "band_gap_eV": 4.86, "least_direct_gap_eV": 4.9, "magnetic_order": "none"}, "structure": {"cell": {"a": 18.659, "b": 10.589, "c": 17.476, "beta": 114.04}, "sites": [["Te", "8f", 0.0018, 0.2408, 0.3759], ["Te", "8f", 0.1278, 0.4693, 0.8038], ["Cl", "8f", 0.0009, 0.483, 0.8628], ["Cl", "8f", 0.0023, 0.021, 0.3689], ["Cl", "8f", 0.0971, 0.2488, 0.0756], ["Cl", "8f", 0.1034, 0.2506, 0.5085], ["Cl", "8f", 0.116, 0.255, 0.2994], ["Cl", "8f", 0.1204, 0.2493, 0.8001], ["Cl", "8f", 0.219, 0.4784, 0.7445], ["Cl", "8f", 0.222, 0.4766, 0.9414]], "relaxed_in": "PBE0", "starting_structure": "a measured one from the Crystallography Open Database", "before_relaxation": {"space_group": "C2/c", "cell": {"a": 17.076, "b": 10.404, "c": 15.252, "beta": 116.82}, "sites": [["Te", "8f", 0.0026, 0.233, 0.3911], ["Te", "8f", 0.1421, 0.4726, 0.819], ["Cl", "8f", 0.0004, 0.4872, 0.8784], ["Cl", "8f", 0.0009, 0.0115, 0.3774], ["Cl", "8f", 0.1064, 0.2408, 0.0585], ["Cl", "8f", 0.1166, 0.2384, 0.5472], ["Cl", "8f", 0.1334, 0.2482, 0.3156], ["Cl", "8f", 0.1339, 0.2503, 0.8107], ["Cl", "8f", 0.2426, 0.4855, 0.7566], ["Cl", "8f", 0.2451, 0.4745, 0.9826]]}}, "measured": ["Measured at an unlisted temperature: a = 17.076 Å, b = 10.404 Å, c = 15.252 Å and β = 116.82° (Buss and Krebs, Inorganic Chemistry 10, 2795, 1971; COD 4344202). The relaxed volume is 30.4% larger. In the measured cell, the relaxed fractional coordinates put the farthest atom 0.57 Å from its measured place."], "notes_on_the_results": {"notes": ["Relaxed TeCl₄: space group C2/c, 40 atoms in the primitive cell, 39.42 Å³ per atom, 2.27 g/cm³", "Neighbours: Te1 and Te2 have 6 Cl (3 at 2.32 to 2.33 and 3 at 2.93 to 2.96 Å) [TeCl₃ trigonal pyramid]. Cl1 and Cl5 have 3 Te at 2.93 to 2.96 Å. Cl2, Cl3, Cl4, Cl6, Cl7 and Cl8 have 1 Te at 2.32 to 2.33 Å.", "The strongest bonds, judged by their lengths, form separate Te₄Cl₁₆ groups, and the shortest contact between those is Cl–Cl at 4.08 Å.", "Formation energy: −0.631 eV per atom, from trigonal Te (space group P3_121) and Cl₂ molecules.", "Magnetism: no moments.", "r²SCAN had relaxed the crystal to 32.04 Å³ per atom.", "Band gap (PBE0): 4.86 eV, indirect, from the zone-boundary point k = (1, 0, 0) to the zone-boundary point k = (0.5, 0.5, −0.5). The least direct gap is 4.90 eV, at the zone-boundary point k = (0.5, 0.5, −0.5). On this structure r²SCAN's gap is 3.54 eV, and its least direct gap is 3.58 eV. Here k is in the reciprocal axes of the conventional cell. PBE0 is meant for wide gaps. In our tests, those that it put under 5 eV were 0.5 eV too wide on average, though ZnO's and AgCl's were a little too narrow."], "on_the_method": {"caveats": ["Its layers, chains or molecules are all but unbound in this functional, so its volume probably depends on where the relaxation stopped."]}}, "run_times": {"this_calculation": ["The learned potential PET-MAD, first guess at the structure, which DFT may not use (40 atoms): 17 s on 4 vCPUs (AMD EPYC).", "r²SCAN single point, 2 runs (40 atoms): 15 s (15 k-points, spin-polarised) and 25 s (30 k-points) on 16 vCPUs (AMD EPYC).", "r²SCAN single point (40 atoms, 3 k-points): 15 s on 4 vCPUs (AMD EPYC).", "r²SCAN relaxation, 2 runs (40 atoms): 17 s (45 k-points, 2 steps) and 34 s (15 k-points, 9 steps) on 16 vCPUs (AMD EPYC).", "PBE0 relaxation, 2 runs (40 atoms, 3 k-points): 40 s (2 steps) and 3.7 min (11 steps) on 32 vCPUs (AMD EPYC).", "r²SCAN single point with band energies, 2 runs (40 atoms, 9 k-points): 23 s (bands at 13 k-points) and 52 s (bands at 36 k-points) on 16 vCPUs (Intel Xeon).", "PBE0 single point with band energies (40 atoms, 3 k-points, bands at 2 k-points): 40 s on 32 vCPUs (AMD EPYC).", "Together these used 3.5 vCPU-hours."]}}